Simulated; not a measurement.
{"formula": "Pd3Pt3Sn2", "space_group": "Pmmm", "property": "Bader charges", "method": {"name": "r²SCAN, with Bader's analysis of the density", "program": "our DFT code", "known_error": "In our tests on over 100 crystals, our DFT code's and VASP's mean charges of an element differed by 0.01 e in the median, and by about 0.3 e at most, in perchlorates, where our DFT code's match a calculation with all the electrons."}, "notes": ["Sites are numbered by element in the order of the structure's list, and are given only where an element's atoms differ by 0.05 e or more.", "A Bader charge is not an oxidation state: in a salt it's usually smaller, and in an alloy it also counts how the atoms share the space.", "Our own script averages the atoms' charges, and gives any maximum of the density on a bond between two like atoms of a non-metal or metalloid to those atoms.", "Electrons between the atoms, as in an electride, count as an atom's unless the density has a maximum there.", "The values leave out spin–orbit coupling."], "structure": {"cell": {"a": 4.006, "b": 4.027, "c": 8.004}, "sites": [["Pd", "1a", 0, 0, 0], ["Pd", "2s", 0.5, 0, 0.2498], ["Pt", "1c", 0, 0, 0.5], ["Pt", "1f", 0.5, 0.5, 0], ["Pt", "1h", 0.5, 0.5, 0.5], ["Sn", "2r", 0, 0.5, 0.2483]], "relaxed_in": "r²SCAN", "starting_structure": "a calculated one from the Materials Project"}, "values": {"mean_charges_e": {"Pd": -0.18, "Pt": -0.54, "Sn": 1.07}, "charges_of_unlike_sites_e": {"Pt1": -0.49, "Pt2": -0.61, "Pt3": -0.5}, "mean_basin_volumes_Å3": {"Pd": 15.4, "Pt": 18.0, "Sn": 14.4}}, "ground_state": {"method": "r²SCAN", "program": "our DFT code", "energy_above_hull_meV_per_atom": 0, "magnetic_order": "none"}, "run_times": {"this_property": ["Our DFT code, r²SCAN single point with Bader charges (8 atoms, 648 k-points): 31 s on 4 vCPUs (AMD EPYC)."]}}